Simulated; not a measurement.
{"formula": "TiTaNbPd", "space_group": "F-43m", "property": "Bader charges", "method": {"name": "r²SCAN, with Bader's analysis of the density", "program": "our DFT code", "known_error": "In our tests on over 100 crystals, our DFT code's and VASP's mean charges of an element differed by 0.01 e in the median, and by about 0.3 e at most, in perchlorates, where our DFT code's match a calculation with all the electrons."}, "notes": ["A Bader charge is not an oxidation state: in a salt it's usually smaller, and in an alloy it also counts how the atoms share the space.", "Our own script averages the atoms' charges, and gives any maximum of the density on a bond between two like atoms of a non-metal or metalloid to those atoms.", "Electrons between the atoms, as in an electride, count as an atom's unless the density has a maximum there.", "The values leave out spin–orbit coupling."], "structure": {"cell": {"a": 6.418}, "sites": [["Ti", "4a", 0, 0, 0], ["Ta", "4b", 0.5, 0.5, 0.5], ["Nb", "4c", 0.25, 0.25, 0.25], ["Pd", "4d", 0.75, 0.75, 0.75]], "relaxed_in": "r²SCAN", "starting_structure": "a calculated one from the Alexandria database"}, "values": {"mean_charges_e": {"Ti": 1.22, "Ta": 0.52, "Nb": -0.26, "Pd": -1.48}, "mean_basin_volumes_Å3": {"Ti": 10.6, "Ta": 16.8, "Nb": 18.4, "Pd": 20.2}}, "ground_state": {"method": "r²SCAN", "program": "our DFT code", "energy_above_hull_meV_per_atom": 103, "magnetic_order": "none"}, "run_times": {"this_property": ["Our DFT code, r²SCAN single point with Bader charges (4 atoms, 15×15×15 k-mesh): 24 s on 4 vCPUs (Intel Xeon)."]}}